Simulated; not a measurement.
{"formula": "CaGeO3", "space_group": "P-1", "property": "spin–orbit splittings at the band edges", "method": {"name": "r²SCAN with spin–orbit coupling", "program": "dft", "known_error": "In our tests on 11 semiconductors with no atom heavier than tellurium, r²SCAN's split-off energies were typically 5% under the measured ones (in Carrier and Wei, arXiv:cond-mat/0403409), while its gaps are usually too narrow, and its spin splittings have had only one test against measurement (Sakano et al., arXiv:1205.3005)."}, "notes": ["The bands, and so the gap, were made self-consistent with spin–orbit coupling, with no atom moved.", "The crystal has an inversion, which with time reversal keeps every level twofold, so no band's spins are split.", "Coordinates of k are in the reciprocal axes of the conventional cell.", "The remaining notes are on the crystal's structure and ground state.", "A crystal with this formula and space group has been made, but this one began from another, predicted structure, and needn't have the same arrangement of atoms.", "The gap in r²SCAN is typically 20 to 30% too narrow, by our tests."], "values": {"r²SCAN_gap_without_the_coupling_eV": 4.12, "r²SCAN_gap_with_the_coupling_eV": 4.12, "valence_top_at": "near k = (0.42, 0.58, 0.33)", "conduction_bottom_at": "Γ", "valence_spin_splitting_meV": 0, "valence_spin_splitting_coefficient_α_eV_Å": 0, "conduction_spin_splitting_meV": 0, "conduction_spin_splitting_coefficient_α_eV_Å": 0}, "structure": {"cell": {"a": 6.835, "b": 6.846, "c": 9.399, "alpha": 84.84, "beta": 70.65, "gamma": 77.32}, "sites": [["Ca", "2i", 0.0652, 0.4325, 0.1678], ["Ca", "2i", 0.2436, 0.2746, 0.4924], ["Ca", "2i", 0.2821, 0.8932, 0.8681], ["Ge", "2i", 0.1505, 0.9091, 0.2162], ["Ge", "2i", 0.2781, 0.7748, 0.4965], ["Ge", "2i", 0.4786, 0.4427, 0.8093], ["O", "2i", 0.0288, 0.2451, 0.7408], ["O", "2i", 0.0905, 0.1015, 0.0964], ["O", "2i", 0.0947, 0.6247, 0.5651], ["O", "2i", 0.1984, 0.9793, 0.3776], ["O", "2i", 0.2246, 0.5455, 0.9171], ["O", "2i", 0.3617, 0.8837, 0.6165], ["O", "2i", 0.3737, 0.3717, 0.2286], ["O", "2i", 0.4096, 0.7788, 0.104], ["O", "2i", 0.4803, 0.358, 0.634]], "relaxed_in": "r²SCAN", "starting_structure": "a calculated one from the Alexandria database"}, "ground_state": {"method": "r²SCAN", "program": "dft", "energy_above_hull_meV_per_atom": 21, "magnetic_order": "none"}, "notes_on_the_results": {"notes": ["Without the coupling, neither edge is a threefold level that lies clear of the other bands, so no split-off energy is given.", "The remaining notes are on the crystal's structure and ground state.", "The crystal lies 21 meV per atom above another structure of this formula, one from the Materials Project in space group I4_1/a."]}, "run_times": {"this_property": ["r²SCAN+SOC single point with band energies (30 atoms, 24 k-points, with a search for the band edges over many further k-points): 33 s on 16 vCPUs (AMD EPYC)."]}}